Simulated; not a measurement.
{"formula": "Fe4Ni3Si", "space_group": "Immm", "property": "relaxed structure and formation energy", "method": {"name": "r²SCAN", "program": "dft", "known_error": "On magnetic metals in our tests, it missed measured formation enthalpies by 0.08 eV per atom and volumes by 2% on average. Its competing phases and elements may have used any of our builds. Put on one zero, their energies agreed within 0.13 meV per atom in nine of ten, but about one magnetic run in fifty ended in another state."}, "notes": ["A learned potential took the relaxation's first steps, and DFT finished it. No distortion of lower symmetry was looked for, except any that an order of spins or orbitals brings, so the crystal may be unstable against one.", "The hull is built from a list of measured and predicted phases of these elements, in the same method. Most of those were relaxed by a learned potential and then loosely by DFT, which in a few left the potential's cell as it was.", "In our tests the cohesive energies of 22 transition metals missed by 0.4 eV per atom on average, and a compound carries its elements' errors in proportion.", "The states at the Fermi level are averaged over about 0.1 eV.", "A label such as Fe1 counts that element's sites, in the structure's order.", "The formation energy is relative to ferromagnetic bcc Fe, ferromagnetic fcc Ni and diamond Si.", "Our list of phases has no other structure of this formula, so none was compared.", "r²SCAN puts the magnetic metals Cr, Fe and Co too low in energy beside many of their compounds, so one that has been made can seem unstable, most of all where that element is among its competing phases. In our tests, the formation energies of CoSb, Co₂P, Zr₂Co, HfCo₂, FeGe, FeSi and Cr₃Si lay about 0.1 to 0.2 eV per atom above measured ones, but those of Pt's alloys with Cr or Fe (CrPt₃, FePt, FePt₃ and Fe₃Pt) lay about as far below.", "r²SCAN can give a metal moments that are too large, or that the real one lacks, and can choose the wrong order."], "values": {"formation_energy_eV_per_atom": -0.161, "energy_above_hull_meV_per_atom": 74, "cohesive_energy_eV_per_atom": 4.82, "band_gap_eV": 0.0, "states_at_fermi_level_per_eV_per_atom": 0.56, "unenhanced_sommerfeld_coefficient_mJ_per_K2_per_mol_of_atoms": 1.32, "density_g_per_cm3": 7.82, "volume_Å3_per_atom": 11.35, "magnetic_order": "ferromagnetic", "kind_of_order_is_decided_in_this_method": true, "net_moment_μB_per_formula_unit": 12.99, "dimensions_of_bonding": 3, "is_polar": false, "nearest_neighbours_Å": {"Ni–Si": 2.41, "Fe–Fe": 2.48, "Fe–Ni": 2.48}, "neighbours": {"Fe1": "8 Fe (4 at 2.48, 2 at 2.50 and 2 at 2.63 Å) and 4 Ni (2 at 2.58 and 2 at 2.69 Å) [cuboctahedron]", "Fe2": "6 Ni at 2.48 Å, 4 Fe (2 at 2.50 and 2 at 2.63 Å) and 2 Si at 2.60 Å [cuboctahedron]", "Ni1": "4 Fe at 2.48 Å, 4 Si at 2.48 Å and 4 Ni at 2.54 Å [cuboctahedron]", "Ni2": "2 Si at 2.41 Å, 8 Fe (4 at 2.48, 2 at 2.58 and 2 at 2.69 Å) and 2 Ni at 2.54 Å [cuboctahedron]", "Si": "8 Ni (4 at 2.41 and 4 at 2.48 Å) and 4 Fe at 2.60 Å [cuboctahedron]"}, "shortest_distances_of_other_pairs_Å": {"Si–Si": 3.32}, "lowest_mixture_of_other_formulas": [{"formula": "Fe8Ni", "space_group": "I4/mmm", "share_of_atoms": 0.482, "formation_energy_eV_per_atom": -0.044, "structure_is_from": "Alexandria"}, {"formula": "Ni2Si", "space_group": "Pnma", "share_of_atoms": 0.375, "formation_energy_eV_per_atom": -0.529, "structure_is_from": "the Materials Project"}, {"formula": "FeNi", "space_group": "P4/mmm", "share_of_atoms": 0.143, "formation_energy_eV_per_atom": -0.105, "structure_is_from": "the Materials Project"}], "energy_above_that_mixture_meV_per_atom": 74}, "structure": {"cell": {"a": 3.69, "b": 3.318, "c": 14.836}, "sites": [["Fe", "4i", 0, 0, 0.2495], ["Fe", "4j", 0.5, 0, 0.3762], ["Ni", "2a", 0, 0, 0], ["Ni", "4j", 0.5, 0, 0.1178], ["Si", "2c", 0.5, 0.5, 0]], "relaxed_in": "r²SCAN", "before_relaxation": {"source": "a calculated one from the Alexandria database", "space_group": "Immm", "cell": {"a": 3.529, "b": 3.576, "c": 14.22}, "sites": [["Fe", "4i", 0, 0, 0.2515], ["Fe", "4j", 0.5, 0, 0.3771], ["Ni", "2a", 0, 0, 0], ["Ni", "4j", 0.5, 0, 0.1218], ["Si", "2c", 0.5, 0.5, 0]]}}, "run_times": {"relaxation_and_ground_state": ["The learned potential PET-OMat, first guess at the structure, which DFT may not use (8 atoms): 8 s on 4 vCPUs (AMD EPYC).", "r²SCAN single point, 12 runs (8 atoms): from 8 s (100 k-points, spin-polarised) to 21 s (512 k-points, spin-polarised, light settings) on 4 vCPUs (AMD EPYC), summing to 3.1 min.", "r²SCAN single point, 21 runs (spin-polarised): from 8 s (16 atoms, 288 k-points, light settings) to 36 s (32 atoms, 144 k-points, light settings) on 16 vCPUs (AMD EPYC), summing to 6.2 min.", "r²SCAN relaxation, 6 runs (spin-polarised): from 19 s (8 atoms, 512 k-points, 8 steps) to 34 s (16 atoms, 216 k-points, 7 steps) on 16 vCPUs (AMD EPYC), summing to 2.5 min.", "r²SCAN single point with band energies (8 atoms, 1,024 k-points, bands at 391 k-points, spin-polarised): 30 s on 16 vCPUs (AMD EPYC).", "Together these used 2.7 vCPU-hours."]}}